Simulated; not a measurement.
{"material": "Fm-3m ErSb(100) on Fm-3m NiSi₂(110)", "family": "joints between two conductors", "design": {"substrate": "NiSi2", "film": "ErSb", "fit": 1}, "method": "One abrupt interface between two stoichiometric slabs in vacuum, at 0 K, with the film strained to the substrate. Indices are on the axes of each space group's standard setting. Each crystal was relaxed beforehand in r²SCAN+rVV10 in VASP. The learned potential PET-MAD ranked its faces and endings, and with D3 chose the arrangement, and but for magnetic metals and some other magnets set the film's thinning and inner displacements and each slab's far face, which DFT holds as they are. r²SCAN+rVV10 in our DFT code (PAW, 480 eV, dipole correction) relaxed up to 6 Å on each side of the interface, and the same atoms of each slab alone, for up to three pairs of endings. The values are those of the pair with the highest work of separation less the cost of its two cuts, which is the potential's less what the bare slabs gain in DFT.", "check_against_measurements": {"summary": "The works were compared with published values for 30 pairs. The 6 pairs of solid elements, whose values rest on estimated surface energies, were 0.27 J/m² off (root mean square), but the 24 of a metal on a carbide, nitride or boride, mostly measured as liquid drops and then raised by 28% (the median by which the solid metals' calculated surface energies exceed their liquids' measured surface tensions), were 1.3 J/m² too high on average, and their differences hardly beat predicting none (1.15 against 1.26 J/m²). The work functions of 41 faces, nearly all of elements, were 0.31 eV off, and 0.11 eV too low on average. Works between other compounds, and the distance, are unchecked. About a fifth of the library was added after this comparison: most of its magnets, ordered alloys and semimetals, every crystal of over 24 atoms, and those with Pr, Nd or a noble gas.", "properties": {"work of separation": {"bar": "missed, with an error in a change of 1.18 J/m², against a bar of 0.45 and 1.44 for predicting no change", "least_change_taken_as_resolved": "1.45 J/m²"}, "contact potential": {"bar": "missed, with an error in a change of 0.41 eV, against a bar of 0.30 and 0.82 for predicting no change", "least_change_taken_as_resolved": "0.45 eV"}}}, "known_limit": "Where our DFT code holds a lanthanide's 4f shell in the core, it uses pslibrary's PAW files with an added f projector. That projector was set by agreement with VASP, so a repeat in VASP isn't wholly independent.", "warnings": ["The 4f electrons of Er are held in the core, as for a trivalent atom, by pslibrary's PAW files with an added f projector that was set by agreement with VASP.", "Nothing tests how far the two crystals would react in time, or whether this interface could be grown. Other faces, endings or oxygen contents can give very different values."], "caution": "Some of these results are doubtful; see the notes after them.", "substrate": {"formula": "NiSi2", "space_group": "Fm-3m", "lattice_lengths_A": [5.375, 5.375, 5.375], "face": "(110)", "cells_in_the_ending": 1, "outer_planes_before_relaxing": "NiSi₂, NiSi₂ at 1.9 Å", "on_the_relaxed_bare_face": "each element's outermost atom lies at a depth of 0.0 Å for Si and 0.1 Å for Ni", "bare_work_function_eV": 4.74}, "film": {"formula": "ErSb", "space_group": "Fm-3m", "lattice_lengths_A": [6.12, 6.12, 6.12], "face": "(100)", "cells_in_the_ending": 1, "outer_planes_before_relaxing": "ErSb, ErSb at 3.1 Å", "on_the_relaxed_bare_face": "each element's outermost atom lies at a depth of 0.0 Å for Sb and 0.3 Å for Er", "note": "The lattice lengths are the unstrained crystal's, and the bare levels the strained film's.", "bare_work_function_eV": 4.13}, "fit": "9 cells of ErSb(100) on 8 of NiSi₂(110), with [02-1] along [1-1-2], in 163.4 Å² and 240 atoms; the film is strained by +1.4% and −4.4% in the plane and +0.5% along its normal", "values": {"work_of_separation_J_per_m2": 1.19, "shortest_distance_across_A": 2.73, "contact_potential_eV": -0.61}, "standard_errors": {}, "definitions": {"work_of_separation_J_per_m2": "The energy to part the interface into two relaxed slabs, with the film still strained.", "shortest_distance_across_A": "The shortest distance between an atom of the substrate and one of the film.", "contact_potential_eV": "The film's work function less the substrate's, on the bare faces that join."}, "search": ["the learned potential PET-MAD, with D3's dispersion, relaxed 32 placings, and has a work of separation of 1.21 J/m² for this one", "NiSi₂ ends, before relaxing and in one cell of its face, in NiSi₂, NiSi₂ at 1.9 Å", "ErSb ends, before relaxing and in one cell of its face, in ErSb, ErSb at 3.1 Å", "the potential has no spin, and was given Y in place of Er"], "other_endings": [], "bonding": "shortest distance across 2.73 Å (Sb–Ni, the film's atom first); contacts within 1.17 times their covalent radii and 0.7 Å of both atoms' shortest: Sb–Ni 3.7 per nm² at 2.73–2.80 Å, Sb–Si 6.1 per nm² at 2.75–2.92 Å, Er–Si 11.0 per nm² at 2.79–3.41 Å, Er–Ni 4.9 per nm² at 2.85–3.35 Å", "structure": {"cell_A": [[7.601, 10.749, 0.0], [-7.601, 10.749, 0.0], [0.0, 0.0, 38.4]], "symbols": "Ni Si Si Ni Si Si Ni Si Si Ni Si Si Ni Si Si Ni Si Si Ni Si Si Ni Si Si Ni Si Si Ni Si Si Ni Si Si Ni Si Si Ni Si Si Ni Si Si Ni Si Si Ni Si Si Ni Si Si Ni Si Si Ni Si Si Ni Si Si Ni Si Si Ni Si Si Ni Si Si Ni Si Si Ni Si Si Ni Si Si Ni Si Si Ni Si Si Ni Si Si Ni Si Si Ni Si Si Ni Si Si Ni Si Si Ni Si Si Ni Si Si Ni Si Si Ni Si Si Ni Si Si Ni Si Si Ni Si Si Ni Si Si Ni Si Si Ni Si Si Ni Si Si Ni Si Si Ni Si Si Ni Si Si Ni Si Si Ni Si Si Ni Si Si Ni Si Si Ni Si Si Ni Si Si Ni Si Si Ni Si Si Ni Si Si Er Sb Er Sb Er Sb Er Sb Er Sb Er Sb Er Sb Er Sb Er Sb Er Sb Er Sb Er Sb Er Sb Er Sb Er Sb Er Sb Er Sb Er Sb Er Sb Er Sb Er Sb Er Sb Er Sb Er Sb Er Sb Er Sb Er Sb Er Sb Er Sb Er Sb Er Sb Er Sb Er Sb Er Sb Er Sb Er Sb", "substrate_atoms": 168, "positions_from_the_learned_potential_A": [[-3.8, 5.38, 7.6], [-1.9, 6.8, 7.5], [-1.9, 9.33, 7.49], [-1.9, 8.06, 9.54], [-3.8, 9.4, 9.39], [-3.8, 6.73, 9.39], [-3.8, 5.38, 11.34], [-1.9, 6.7, 11.34], [-1.9, 9.42, 11.34], [-1.9, 8.06, 13.22], [-3.8, 9.41, 13.22], [-3.8, 6.72, 13.22], [3.79, 16.12, 15.14], [-1.91, 6.68, 15.07], [-1.9, 9.42, 15.09], [-1.9, 8.04, 16.88], [-3.76, 9.41, 17.07], [-3.8, 6.69, 17.06], [-3.8, 5.38, 18.98], [-1.92, 6.77, 18.82], [-1.8, 9.32, 18.95], [-3.8, 10.75, 7.6], [-1.9, 12.18, 7.5], [-1.9, 14.7, 7.49], [-1.9, 13.44, 9.54], [-3.8, 14.78, 9.39], [-3.8, 12.1, 9.39], [-3.8, 10.75, 11.34], [-1.9, 12.08, 11.34], [-1.9, 14.8, 11.34], [-1.9, 13.44, 13.22], [-3.8, 14.78, 13.22], [-3.8, 12.09, 13.22], [-3.81, 10.75, 15.14], [-1.9, 12.07, 15.08], [-1.9, 14.8, 15.08], [-1.9, 13.43, 16.88], [-3.78, 14.78, 16.99], [-3.77, 12.07, 17.07], [-3.72, 10.72, 18.95], [-1.82, 12.13, 18.87], [-1.98, 14.73, 18.87], [-7.6, 10.75, 7.6], [-5.7, 12.18, 7.5], [1.9, 3.95, 7.49], [1.9, 2.69, 9.54], [0.0, 4.03, 9.39], [0.0, 1.35, 9.39], [-0.0, 0.0, 11.34], [-5.7, 12.08, 11.34], [1.9, 4.05, 11.34], [1.9, 2.69, 13.22], [0.0, 4.03, 13.22], [-0.0, 1.34, 13.22], [-7.59, 10.75, 15.14], [-5.7, 12.1, 15.13], [1.9, 4.02, 15.13], [-5.69, 13.44, 17.03], [-0.01, 4.04, 17.01], [0.0, 1.33, 17.09], [0.0, 21.49, 18.98], [-5.63, 12.1, 18.88], [1.91, 4.08, 18.95], [0.0, 5.38, 7.6], [1.9, 6.8, 7.5], [1.9, 9.33, 7.49], [1.9, 8.06, 9.54], [0.0, 9.4, 9.39], [0.0, 6.73, 9.39], [-0.0, 5.38, 11.34], [1.9, 6.7, 11.34], [1.9, 9.42, 11.34], [1.9, 8.06, 13.22], [-0.0, 9.41, 13.22], [0.0, 6.72, 13.22], [0.01, 5.37, 15.11], [1.91, 6.7, 15.08], [1.9, 9.42, 15.09], [1.9, 8.06, 16.92], [-0.01, 9.37, 16.91], [0.0, 6.71, 17.02], [-0.02, 5.37, 18.89], [1.93, 6.76, 18.86], [1.88, 9.36, 18.86], [0.0, 10.75, 7.6], [1.9, 12.18, 7.5], [1.9, 14.7, 7.49], [1.9, 13.44, 9.54], [0.0, 14.78, 9.39], [0.0, 12.1, 9.39], [-0.0, 10.75, 11.34], [1.9, 12.08, 11.34], [1.9, 14.8, 11.34], [1.9, 13.44, 13.22], [-0.0, 14.78, 13.22], [0.0, 12.09, 13.22], [0.0, 10.75, 15.07], [1.9, 12.1, 15.12], [1.89, 14.77, 15.12], [1.89, 13.43, 17.02], [-0.03, 14.8, 17.07], [-0.01, 12.08, 16.98], [0.04, 10.66, 18.71], [1.9, 12.05, 18.96], [1.84, 14.76, 18.88], [0.0, 16.13, 7.6], [1.9, 17.55, 7.5], [-5.7, 9.33, 7.49], [-5.7, 8.06, 9.54], [0.0, 20.15, 9.39], [0.0, 17.48, 9.39], [-0.0, 16.12, 11.34], [1.9, 17.45, 11.34], [-5.7, 9.42, 11.34], [-5.7, 8.06, 13.22], [-0.0, 20.15, 13.22], [-0.0, 17.47, 13.22], [0.0, 16.13, 15.13], [1.89, 17.48, 15.15], [-5.7, 9.39, 15.15], [1.9, 18.81, 17.09], [-0.01, 20.17, 17.06], [-0.04, 17.46, 17.07], [-0.08, 16.14, 18.94], [1.88, 17.44, 18.96], [-5.68, 9.42, 18.96], [-3.8, 16.13, 7.6], [-1.9, 17.55, 7.5], [5.71, 9.33, 7.49], [5.7, 8.06, 9.54], [3.8, 9.4, 9.39], [3.8, 6.73, 9.39], [3.8, 5.38, 11.34], [-1.9, 17.45, 11.34], [5.7, 9.42, 11.34], [5.7, 8.06, 13.22], [3.8, 9.41, 13.22], [3.8, 6.72, 13.22], [-3.8, 16.11, 15.07], [-1.9, 17.45, 15.09], [5.71, 9.44, 15.08], [5.7, 8.08, 16.89], [3.8, 9.41, 17.02], [3.81, 6.75, 16.92], [3.76, 5.46, 18.71], [-1.99, 17.55, 18.95], [5.73, 9.35, 18.82], [3.8, 10.75, 7.6], [5.7, 12.18, 7.5], [-1.9, 3.95, 7.49], [-1.9, 2.69, 9.54], [3.8, 14.78, 9.39], [3.8, 12.1, 9.39], [3.8, 10.75, 11.34], [5.7, 12.08, 11.34], [-1.9, 4.05, 11.34], [5.7, 13.44, 13.22], [3.8, 14.78, 13.22], [3.8, 12.09, 13.22], [3.79, 10.75, 15.11], [5.7, 12.08, 15.11], [-1.9, 4.04, 15.11], [5.7, 13.44, 16.95], [3.8, 14.79, 17.09], [3.81, 12.09, 17.01], [3.82, 10.76, 18.89], [5.66, 12.18, 18.96], [-1.86, 3.95, 18.96], [-2.33, 10.46, 30.61], [-5.29, 11.05, 30.91], [-5.28, 11.05, 27.7], [-2.33, 10.46, 27.61], [-2.37, 10.47, 24.54], [-5.31, 11.07, 24.62], [-5.43, 11.08, 21.55], [-2.55, 10.5, 21.48], [1.05, 12.84, 30.61], [-1.91, 13.44, 30.91], [-1.91, 13.44, 27.7], [1.05, 12.85, 27.61], [1.06, 12.83, 24.55], [-1.9, 13.45, 24.62], [-1.9, 13.44, 21.57], [1.02, 12.84, 21.47], [4.42, 15.23, 30.61], [1.47, 15.83, 30.91], [1.47, 15.83, 27.7], [4.43, 15.24, 27.61], [-3.16, 4.51, 24.54], [1.5, 15.83, 24.62], [1.63, 15.8, 21.54], [-3.09, 4.51, 21.44], [0.2, 6.87, 30.61], [-2.75, 7.47, 30.91], [-2.75, 7.47, 27.7], [0.21, 6.87, 27.61], [0.23, 6.85, 24.46], [-2.73, 7.48, 24.59], [-2.71, 7.49, 21.51], [0.3, 6.79, 21.22], [3.58, 9.26, 30.61], [0.63, 9.86, 30.91], [0.63, 9.86, 27.7], [3.58, 9.26, 27.61], [3.56, 9.3, 24.46], [0.6, 9.84, 24.58], [0.44, 9.86, 21.5], [3.51, 9.34, 21.22], [6.96, 11.65, 30.61], [4.0, 12.25, 30.91], [4.01, 12.25, 27.7], [6.96, 11.65, 27.61], [6.95, 11.64, 24.54], [4.01, 12.27, 24.6], [3.95, 12.3, 21.54], [6.89, 11.63, 21.43], [-4.86, 14.04, 30.61], [-0.22, 3.89, 30.91], [-0.22, 3.89, 27.7], [-4.86, 14.04, 27.61], [-4.86, 14.07, 24.54], [-0.21, 3.88, 24.61], [-0.16, 3.84, 21.55], [-4.82, 14.05, 21.46], [-1.49, 16.43, 30.61], [3.16, 6.28, 30.91], [3.16, 6.28, 27.7], [-1.48, 16.43, 27.61], [-1.44, 16.43, 24.55], [3.2, 6.31, 24.58], [3.36, 6.28, 21.51], [-1.25, 16.39, 21.48], [1.89, 18.82, 30.61], [-1.06, 19.41, 30.91], [-1.06, 19.41, 27.7], [1.89, 18.82, 27.61], [-5.71, 8.08, 24.57], [-1.08, 19.42, 24.59], [-1.08, 19.39, 21.52], [-5.69, 8.06, 21.45]], "relaxed_positions_A": [[-3.8, 5.38, 7.6], [-1.9, 6.8, 7.5], [-1.9, 9.33, 7.49], [-1.9, 8.06, 9.54], [-3.8, 9.4, 9.39], [-3.8, 6.73, 9.39], [-3.8, 5.38, 11.34], [-1.9, 6.7, 11.34], [-1.9, 9.42, 11.34], [-1.9, 8.06, 13.22], [-3.8, 9.41, 13.22], [-3.8, 6.72, 13.22], [3.78, 16.11, 15.14], [-1.91, 6.68, 15.08], [-1.91, 9.42, 15.1], [-1.9, 8.04, 16.88], [-3.76, 9.4, 17.08], [-3.8, 6.69, 17.07], [-3.8, 5.4, 18.97], [-1.93, 6.79, 18.83], [-1.8, 9.3, 18.95], [-3.8, 10.75, 7.6], [-1.9, 12.18, 7.5], [-1.9, 14.7, 7.49], [-1.9, 13.44, 9.54], [-3.8, 14.78, 9.39], [-3.8, 12.1, 9.39], [-3.8, 10.75, 11.34], [-1.9, 12.08, 11.34], [-1.9, 14.8, 11.34], [-1.9, 13.44, 13.22], [-3.8, 14.78, 13.22], [-3.8, 12.09, 13.22], [-3.82, 10.75, 15.14], [-1.91, 12.09, 15.1], [-1.89, 14.78, 15.1], [-1.9, 13.44, 16.91], [-3.78, 14.8, 17.01], [-3.77, 12.07, 17.11], [-3.7, 10.68, 18.95], [-1.8, 12.09, 18.88], [-2.0, 14.78, 18.88], [-7.6, 10.75, 7.6], [-5.7, 12.18, 7.5], [1.9, 3.95, 7.49], [1.9, 2.69, 9.54], [0.0, 4.03, 9.39], [0.0, 1.35, 9.39], [-0.0, 0.0, 11.34], [-5.7, 12.08, 11.34], [1.9, 4.05, 11.34], [1.9, 2.69, 13.22], [0.0, 4.03, 13.22], [0.0, 1.34, 13.22], [-7.58, 10.76, 15.14], [-5.69, 12.12, 15.16], [1.9, 4.01, 15.15], [-5.69, 13.46, 17.08], [-0.02, 4.05, 17.05], [0.0, 1.33, 17.12], [-0.0, 21.48, 18.97], [-5.64, 12.09, 18.92], [1.91, 4.14, 18.98], [0.0, 5.38, 7.6], [1.9, 6.8, 7.5], [1.9, 9.33, 7.49], [1.9, 8.06, 9.54], [0.0, 9.4, 9.39], [0.0, 6.73, 9.39], [-0.0, 5.38, 11.34], [1.9, 6.7, 11.34], [1.9, 9.42, 11.34], [1.9, 8.06, 13.22], [0.0, 9.41, 13.22], [0.0, 6.72, 13.22], [0.01, 5.37, 15.11], [1.91, 6.7, 15.09], [1.89, 9.42, 15.09], [1.9, 8.06, 16.92], [-0.01, 9.37, 16.9], [-0.01, 6.7, 17.03], [-0.04, 5.41, 18.92], [1.89, 6.77, 18.86], [1.91, 9.35, 18.86], [0.0, 10.75, 7.6], [1.9, 12.18, 7.5], [1.9, 14.7, 7.49], [1.9, 13.44, 9.54], [0.0, 14.78, 9.39], [0.0, 12.1, 9.39], [-0.0, 10.75, 11.34], [1.9, 12.08, 11.34], [1.9, 14.8, 11.34], [1.9, 13.44, 13.22], [0.0, 14.78, 13.22], [0.0, 12.09, 13.22], [-0.0, 10.77, 15.06], [1.9, 12.12, 15.15], [1.89, 14.75, 15.16], [1.89, 13.41, 17.08], [-0.03, 14.8, 17.11], [-0.02, 12.07, 17.01], [0.05, 10.62, 18.71], [1.89, 11.99, 18.98], [1.84, 14.79, 18.92], [0.0, 16.13, 7.6], [1.9, 17.55, 7.5], [-5.7, 9.33, 7.49], [-5.7, 8.06, 9.54], [0.0, 20.15, 9.39], [0.0, 17.48, 9.39], [-0.0, 16.12, 11.34], [1.9, 17.45, 11.34], [-5.7, 9.42, 11.34], [-5.7, 8.06, 13.22], [0.0, 20.15, 13.22], [0.0, 17.47, 13.22], [0.02, 16.12, 15.14], [1.9, 17.49, 15.17], [-5.7, 9.39, 15.17], [1.9, 18.81, 17.11], [-0.01, 20.18, 17.07], [-0.04, 17.47, 17.08], [-0.1, 16.19, 18.95], [1.87, 17.43, 18.97], [-5.67, 9.44, 18.97], [-3.8, 16.13, 7.6], [-1.9, 17.55, 7.5], [5.71, 9.33, 7.49], [5.7, 8.06, 9.54], [3.8, 9.4, 9.39], [3.8, 6.73, 9.39], [3.8, 5.38, 11.34], [-1.9, 17.45, 11.34], [5.7, 9.42, 11.34], [5.7, 8.06, 13.22], [3.8, 9.41, 13.22], [3.8, 6.72, 13.22], [-3.8, 16.1, 15.06], [-1.89, 17.45, 15.1], [5.71, 9.44, 15.08], [5.7, 8.09, 16.88], [3.81, 9.42, 17.03], [3.81, 6.75, 16.9], [3.75, 5.5, 18.72], [-2.0, 17.58, 18.95], [5.72, 9.34, 18.83], [3.8, 10.75, 7.6], [5.7, 12.18, 7.5], [-1.9, 3.95, 7.49], [-1.9, 2.69, 9.54], [3.8, 14.78, 9.39], [3.8, 12.1, 9.39], [3.8, 10.75, 11.34], [5.7, 12.08, 11.34], [-1.9, 4.05, 11.34], [5.7, 13.44, 13.22], [3.8, 14.78, 13.22], [3.8, 12.09, 13.22], [3.79, 10.76, 15.11], [5.7, 12.1, 15.13], [-1.9, 4.03, 15.13], [5.7, 13.44, 16.97], [3.8, 14.79, 17.12], [3.82, 12.08, 17.05], [3.84, 10.72, 18.92], [5.68, 12.17, 18.99], [-1.88, 3.96, 18.99], [-2.33, 10.46, 30.54], [-5.28, 11.06, 30.83], [-5.28, 11.05, 27.62], [-2.32, 10.46, 27.54], [-2.35, 10.47, 24.52], [-5.31, 11.06, 24.57], [-5.43, 11.06, 21.5], [-2.54, 10.5, 21.49], [1.05, 12.85, 30.54], [-1.9, 13.44, 30.83], [-1.9, 13.44, 27.62], [1.05, 12.85, 27.54], [1.07, 12.84, 24.51], [-1.9, 13.45, 24.55], [-1.9, 13.44, 21.48], [1.04, 12.85, 21.45], [4.43, 15.24, 30.54], [1.47, 15.83, 30.83], [1.48, 15.83, 27.62], [4.43, 15.24, 27.54], [-3.16, 4.5, 24.52], [1.5, 15.83, 24.57], [1.63, 15.82, 21.5], [-3.09, 4.55, 21.47], [0.21, 6.87, 30.54], [-2.75, 7.47, 30.83], [-2.75, 7.47, 27.62], [0.21, 6.88, 27.54], [0.23, 6.86, 24.46], [-2.73, 7.48, 24.54], [-2.72, 7.52, 21.48], [0.29, 6.78, 21.28], [3.58, 9.26, 30.54], [0.63, 9.86, 30.83], [0.63, 9.86, 27.62], [3.59, 9.27, 27.54], [3.56, 9.28, 24.47], [0.6, 9.85, 24.51], [0.45, 9.87, 21.44], [3.51, 9.36, 21.28], [6.96, 11.65, 30.54], [4.01, 12.25, 30.83], [4.01, 12.25, 27.62], [6.97, 11.65, 27.54], [6.95, 11.64, 24.52], [4.01, 12.25, 24.54], [3.97, 12.32, 21.49], [6.89, 11.59, 21.47], [-4.86, 14.04, 30.54], [-0.21, 3.89, 30.83], [-0.21, 3.89, 27.62], [-4.86, 14.04, 27.54], [-4.87, 14.05, 24.51], [-0.21, 3.89, 24.54], [-0.17, 3.81, 21.49], [-4.84, 14.03, 21.45], [-1.48, 16.43, 30.54], [3.16, 6.28, 30.83], [3.17, 6.28, 27.62], [-1.48, 16.43, 27.54], [-1.45, 16.42, 24.52], [3.19, 6.29, 24.51], [3.35, 6.27, 21.44], [-1.26, 16.38, 21.49], [1.9, 18.82, 30.54], [-1.06, 19.42, 30.83], [-1.06, 19.42, 27.62], [1.9, 18.82, 27.54], [-5.7, 8.07, 24.53], [-1.07, 19.41, 24.54], [-1.09, 19.37, 21.48], [-5.7, 8.07, 21.42]], "largest_force_eV_per_A": 0.025}, "notes_on_the_results": {"warnings": ["ErSb has few states at its Fermi level, which its faces, strain or doping can therefore move, and it's calculated without spin–orbit coupling."]}, "run_times": ["structure search with the learned potential PET-MAD and D3 (240 atoms): 405 s on 16 vCPUs (AMD EPYC).", "r²SCAN+rVV10 relaxation of a slab in our DFT code, 3 runs (72 to 240 atoms): 86 to 954 s each on 16 vCPUs (AMD EPYC).", "r²SCAN+rVV10 single point of a slab in our DFT code (240 atoms): 557 s on 60 vCPUs (Intel Xeon).", "r²SCAN+rVV10 single point of a slab in our DFT code, 2 runs (72 to 168 atoms): 203 to 422 s each on 16 vCPUs (AMD EPYC)."]}